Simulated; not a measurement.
{"formula": "BaCdNiF6", "space_group": "P-31c", "property": "magnetic ordering temperature, exchange couplings and magnons", "method": {"name": "r²SCAN+U (U = 2.4 eV on Ni) fit to collinear orders' energies, with a classical Monte Carlo", "program": "The DFT code and UppASD 6.0.2", "known_error": "On oxides and fluorides with a U it was mostly too low, and came within a quarter of the measured ordering temperature for 7 of 9 in our first test but only 1 of 11 in a second, where it gave 0.1 to 2 times the measured one, and it was far too high for a ferromagnetic iodide."}, "notes": ["These values belong to the calculated collinear order, which may well not be the real one, and another order would have others.", "The couplings are from the energies of collinear orders, with the relaxed crystal held. 10 runs were made, in cells of up to 36 atoms. The k-meshes have 15 to 32 points.", "The remaining notes are on the crystal's structure and ground state.", "In our tests on five chlorides and bromides, the gap in r²SCAN with a U was up to 1.5 eV too narrow. We have tested no fluoride, whose gap may be several eV too narrow.", "r²SCAN+U can choose the wrong magnetic order, or give one to a crystal that really has none."], "caution": "Some of these results are doubtful; see the notes after them.", "structure": {"cell": {"a": 5.6, "c": 11.032}, "sites": [["Ba", "2b", 0, 0, 0], ["Cd", "2c", "1/3", "2/3", 0.25], ["Ni", "2d", "2/3", "1/3", 0.25], ["F", "12i", 0.0285, 0.3815, 0.6456]], "relaxed_in": "r²SCAN+U (U = 2.4 eV on Ni)", "starting_structure": "a calculated one from the Alexandria database"}, "values": {"curie_temperature_K": null}, "ground_state": {"method": "r²SCAN+U", "program": "dft", "energy_above_hull_meV_per_atom": 51, "magnetic_order": "ferromagnetic", "kind_of_order_is_decided_in_this_method": false}, "notes_on_the_results": {"notes": ["They are fitted to E = −Σ J e·e over pairs of unit vectors, so a positive J favours parallel spins. There are 3 couplings, out to 8.5 Å, which take in those of longer bonds. The fit misses the energies by 0.00 meV per spin, where those energies span 0.09 meV per spin. The spins are Ni 2.0 μB, by the orders' net moments. One of the orders lies 0.09 meV per spin below the calculated order.", "No coupling reaches 0.01 meV, so its spins are as good as free, and there are no values.", "The remaining notes are on the crystal's structure and ground state.", "The magnetic order is undecided, since the lowest states are too close to rank with confidence."]}, "run_times": {"this_property": ["r²SCAN+U single point, 3 runs (spin-polarised): from 23 s (18 atoms, 32 k-points) to 37 s (36 atoms, 16 k-points) on 4 vCPUs (Intel Xeon), summing to 87 s.", "r²SCAN+U single point, 7 runs (36 atoms, spin-polarised): from 9 s to 32 s (both of those: 16 k-points) on 16 vCPUs (Intel Xeon), summing to 2.4 min.", "Together these used 44 vCPU-minutes."]}}